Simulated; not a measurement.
{"formula": "YAgNiF6", "space_group": "P-31c", "property": "phonon spectrum", "method": {"name": "harmonic phonons by finite displacements in r²SCAN+U", "program": "Our DFT code for the forces and phonopy 4.13 for the interpolation, with our own scripts for the force constants and sums", "known_error": "In our tests of r²SCAN, 11 of 136 crystals with a measured structure had an imaginary mode, and in 7 crystals whose lowest mode was at 20i to 73i cm⁻¹, VASP's lay within 9 cm⁻¹ of it."}, "notes": ["The force constants are from frozen waves at 4 distinct wavevectors, on a superlattice that is at least 11 Å across.", "The LO–TO splitting is from Born charges and ε∞ found by perturbation theory in our DFT code with PBEsol+U, on the crystal as relaxed in PBEsol+U, with a U of 6.2 eV on Ni, so the longitudinal modes and the highest frequency are less sure than the rest.", "The optical frequencies at Γ are without the shift of the longitudinal modes.", "The zone's boundary is listed only where a wave doubles the cell.", "The dispersion's lines are in the reciprocal axes of the conventional cell, and run from Γ up to the wave that doubles the primitive cell. A point with * is interpolated, which is least sure for the lowest branches, and can make a real mode imaginary. At ζ = 0 the longitudinal modes have their shift for that direction.", "A negative frequency is an imaginary one.", "The remaining notes are on the crystal's structure and ground state.", "In our tests on five chlorides and bromides, the gap in r²SCAN with a U was up to 1.5 eV too narrow. We have tested no fluoride, whose gap may be several eV too narrow.", "r²SCAN+U can choose the wrong magnetic order, or give one to a crystal that really has none."], "caution": "Some of these results are doubtful; see the notes after them.", "structure": {"cell": {"a": 5.65, "c": 9.683}, "sites": [["Ag", "2b", 0, 0, 0], ["Y", "2c", "1/3", "2/3", 0.25], ["Ni", "2d", "2/3", "1/3", 0.25], ["F", "12i", 0.0227, 0.3776, 0.6379]], "relaxed_in": "r²SCAN+U (U = 2.4 eV on Ni)", "starting_structure": "a calculated one from the Alexandria database"}, "values": {"has_imaginary_modes": true, "most_imaginary_frequency_cm-1": -10, "most_imaginary_at": "M", "highest_frequency_cm-1": 485, "optical_frequencies_at_gamma_cm-1": [38, 50, 50, 65, 73, 73, 87, 89, 100, 100, 101, 103, 103, 129, 129, 172, 174, 174, 174, 189, 189, 192, 200, 229, 229, 231, 231, 277, 277, 293, 293, 338, 338, 343, 345, 346, 346, 358, 358, 358, 358, 364, 392, 392, 404, 404, 419, 421, 446, 449, 462], "highest_longitudinal_frequency_at_gamma_cm-1": 485, "frequencies_at_zone_boundary_cm-1": {"M": [-10, 32, 43, 57, 61, 63, 68, 71, 74, 75, 79, 102, 112, 117, 123, 131, 137, 140, 144, 160, 172, 172, 176, 180, 181, 192, 211, 226, 230, 232, 292, 295, 296, 296, 342, 346, 348, 351, 352, 353, 354, 356, 365, 370, 382, 388, 398, 409, 421, 426, 443, 445, 456, 475], "A": [29, 29, 29, 29, 45, 45, 88, 88, 93, 93, 93, 93, 94, 94, 112, 112, 112, 112, 173, 173, 183, 183, 183, 183, 196, 196, 230, 230, 230, 230, 286, 286, 286, 286, 341, 341, 341, 341, 345, 345, 358, 358, 358, 358, 398, 398, 398, 398, 420, 420, 447, 447, 461, 461], "L": [32, 32, 42, 42, 61, 61, 65, 65, 76, 76, 92, 92, 116, 116, 130, 130, 137, 137, 152, 152, 169, 169, 180, 180, 187, 187, 219, 219, 231, 231, 289, 289, 301, 301, 342, 342, 348, 348, 354, 354, 358, 358, 364, 364, 390, 390, 396, 396, 427, 427, 449, 449, 459, 459]}, "dispersion_cm-1": {"(ζ, 0, 0)": {"ζ = 0": [0, 0, 0, 38, 50, 50, 65, 73, 73, 87, 89, 100, 101, 102, 103, 109, 129, 129, 172, 173, 174, 187, 189, 189, 192, 200, 229, 230, 231, 231, 277, 277, 293, 293, 338, 338, 343, 345, 346, 352, 358, 358, 358, 364, 392, 392, 401, 404, 419, 421, 446, 449, 462, 485], "ζ = 1/4*": [16, 28, 36, 48, 53, 57, 72, 75, 76, 86, 91, 98, 99, 107, 107, 112, 130, 133, 157, 164, 173, 182, 186, 191, 192, 197, 217, 225, 229, 232, 286, 287, 295, 295, 339, 343, 344, 345, 351, 353, 356, 356, 361, 368, 388, 399, 401, 401, 422, 428, 441, 448, 452, 480], "ζ = 5/12*": [-10, 30, 46, 54, 62, 63, 66, 71, 73, 76, 85, 100, 111, 114, 123, 127, 134, 137, 147, 160, 172, 175, 178, 181, 185, 192, 212, 226, 230, 232, 291, 294, 296, 296, 341, 345, 348, 349, 353, 353, 354, 357, 361, 370, 387, 387, 398, 408, 422, 427, 439, 447, 455, 475], "ζ = 1/2": [-10, 32, 43, 57, 61, 63, 68, 71, 74, 75, 79, 102, 112, 117, 123, 131, 137, 140, 144, 160, 172, 172, 176, 180, 181, 192, 211, 226, 230, 232, 292, 295, 296, 296, 342, 346, 348, 351, 352, 353, 354, 356, 365, 370, 382, 388, 398, 409, 421, 426, 443, 445, 456, 475]}, "(ζ, ζ, 0)": {"ζ = 0": [0, 0, 0, 38, 50, 50, 65, 73, 73, 87, 89, 100, 101, 102, 103, 109, 129, 129, 172, 173, 174, 187, 189, 189, 192, 200, 229, 230, 231, 231, 277, 277, 293, 293, 338, 338, 343, 345, 346, 352, 358, 358, 358, 364, 392, 392, 401, 404, 419, 421, 446, 449, 462, 485], "ζ = 1/3*": [39, 39, 60, 60, 63, 66, 69, 69, 76, 77, 77, 78, 105, 125, 128, 128, 137, 137, 142, 142, 174, 174, 182, 182, 193, 195, 211, 211, 228, 233, 289, 289, 299, 301, 344, 344, 349, 349, 354, 354, 364, 364, 364, 366, 376, 376, 399, 399, 428, 443, 443, 452, 457, 457], "ζ = 1/2": [-10, 32, 43, 57, 61, 63, 68, 71, 74, 75, 79, 102, 112, 117, 123, 131, 137, 140, 144, 160, 172, 172, 176, 180, 181, 192, 211, 226, 230, 232, 292, 295, 296, 296, 342, 346, 348, 351, 352, 353, 354, 356, 365, 370, 382, 388, 398, 409, 421, 426, 443, 445, 456, 475]}, "(0, 0, ζ)": {"ζ = 0": [0, 0, 0, 50, 50, 65, 73, 73, 80, 87, 89, 100, 100, 102, 103, 103, 129, 129, 172, 173, 173, 176, 189, 189, 192, 200, 229, 229, 231, 231, 277, 277, 293, 293, 338, 338, 343, 346, 346, 346, 358, 358, 358, 358, 392, 392, 404, 404, 419, 421, 446, 449, 456, 462], "ζ = 1/4*": [15, 15, 24, 42, 42, 60, 81, 81, 83, 87, 91, 100, 100, 100, 104, 104, 123, 123, 172, 175, 177, 177, 188, 188, 193, 199, 229, 229, 230, 230, 280, 280, 291, 291, 339, 339, 343, 344, 344, 346, 357, 357, 358, 358, 394, 394, 402, 402, 419, 421, 446, 448, 458, 462], "ζ = 1/2": [29, 29, 29, 29, 45, 45, 88, 88, 93, 93, 93, 93, 94, 94, 112, 112, 112, 112, 173, 173, 183, 183, 183, 183, 196, 196, 230, 230, 230, 230, 286, 286, 286, 286, 341, 341, 341, 341, 345, 345, 358, 358, 358, 358, 398, 398, 398, 398, 420, 420, 447, 447, 461, 461]}}, "density_of_states": {"bin_width_cm-1": 25, "percent_of_modes": [1, 5, 9, 7, 6, 5, 5, 9, 3, 4, 0, 7, 1, 8, 10, 6, 4, 5, 4, 0], "percent_imaginary": 0.1}, "mean_frequency_cm-1": null, "zero_point_energy_meV_per_atom": null, "vibrational_entropy_J_per_K_mol_atoms": null, "isochoric_heat_capacity_J_per_K_mol_atoms": null}, "ground_state": {"method": "r²SCAN+U", "program": "our DFT code", "energy_above_hull_meV_per_atom": 120, "magnetic_order": "antiferromagnetic", "kind_of_order_is_decided_in_this_method": false}, "notes_on_the_results": {"notes": ["There are imaginary modes at 1 of the 4 wavevectors that were calculated. The lowest calculated mode is 10i cm⁻¹ at M. It has 40% of its kinetic energy on Y, 40% on Ag and 18% on F. Y moves furthest. So the crystal would probably distort at 0 K, unless zero-point motion prevents it. Heat can make such a structure stable, which harmonic phonons can't show.", "The sums over the modes don't count as values, since they need every mode to be real. With every imaginary mode taken as a real one of the same size, the sums over the zone give a mean frequency of 236 cm⁻¹, a zero-point energy of 43.8 meV per atom, and at 298 K an entropy of 29.3 and a heat capacity of 21.9 J/(K·mol of atoms). The lowest gap in the spectrum runs from 200 to 210 cm⁻¹.", "The forces are those of its calculated antiferromagnetic order at 0 K.", "The remaining notes are on the crystal's structure and ground state.", "The magnetic order is undecided, since the lowest states are too close to rank with confidence.", "The gap depends on the order: in r²SCAN+U and on the same k-points, another state, with a net moment of 2.0 μB per formula unit, has a gap that is 0.06 eV narrower."]}, "run_times": {"this_property": ["Our DFT code, r²SCAN+U single point (18 atoms, 96 k-points, spin-polarised): 50 s on 4 vCPUs (AMD EPYC).", "Our DFT code, r²SCAN+U single point, 47 runs (spin-polarised): from 24 s (18 atoms, 96 k-points) to 3.5 min (36 atoms, 48 k-points) on 16 vCPUs, summing to 64 min.", "Our DFT code, PBEsol+U single point, 2 runs (18 atoms, spin-polarised): 16 s (48 k-points) and 36 s (196 k-points) on 4 vCPUs (AMD EPYC).", "Our DFT code, PBEsol+U relaxation (18 atoms, 48 k-points, spin-polarised, 6 steps): 18 s on 16 vCPUs (AMD EPYC).", "Our DFT code, PBEsol+U single point with band energies, 3 runs (18 atoms, 196 k-points, spin-polarised): from 14 s (bands at 33 k-points) to 22 s (bands at 52 k-points) on 16 vCPUs, summing to 50 s.", "Our DFT code, PBEsol+U DFPT permittivity and Born charges with their ground state (18 atoms, 75 k-points, further k-points of its own for the field's response, spin-polarised): 39 s on 16 vCPUs (AMD EPYC).", "phonopy, phonon spectrum and thermal properties from given force constants (18 atoms): 11 s on 4 vCPUs (Intel Xeon).", "phonopy, phonon density of states from given force constants (18 atoms): 5 s on 4 vCPUs (Intel Xeon).", "phonopy, phonon dispersion from given force constants (18 atoms): 2 s on 4 vCPUs (Intel Xeon).", "Together these used 18 vCPU-hours."]}}